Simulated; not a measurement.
{"formula": "TiV3O8", "space_group": "P1", "property": "electronic permittivity and Born charges", "method": {"name": "HSE06 perturbation theory, with the ions held, on the structure from r²SCAN+U (U = 1.4 eV on Ti and 1 eV on V), in its magnetic order", "program": "dft", "known_error": "In our tests of HSE06 on 15 magnetic insulators, beside four in which it gave no value or didn't finish, the electronic permittivity was typically 6% from the measured one, and no crystal's mean error was much over 10%, except in two compounds of Eu, whose values were 20 and 51% too high."}, "notes": ["The indices and the reflectance, at normal incidence, hold well below the gap and above the vibrations, and the polarisability is by Clausius and Mossotti's relation. A single permittivity is a mean over directions, and the single index and the reflectance follow from the mean electronic permittivity. The principal indices are listed lowest first, and the birefringence is their spread.", "Tensors have x along a and y in the plane of a and b, and a Born tensor is that of the atom at its site's listed position, with a row for each direction of the field. An element's sites are numbered in the structure's order.", "The structure's stability wasn't tested in HSE06.", "The remaining notes are on the crystal's structure and ground state.", "r²SCAN+U can choose the wrong magnetic order, or give one to a crystal that really has none.", "A U can give moments to a compound with one d electron that really has none, as it does the metal SrVO₃, and VO₂, whose ions really pair.", "With a U, an order of the d orbitals can distort a crystal far more than it really does."], "caution": "Some of these results are doubtful; see the notes after them.", "values": {"electronic_permittivity": 5.33, "refractive_index": 2.31, "principal_refractive_indices": [2.168, 2.348, 2.401], "birefringence": 0.233, "reflectance_below_the_gap": 0.156, "electronic_polarisability_Å3_per_formula_unit": 19.6, "electronic_permittivity_tensor": [[5.26, 0.5, 0.08], [0.5, 5.15, 0.07], [0.08, 0.07, 5.57]], "born_charges_e": [{"site": "Ti", "mean": 5.34, "tensor": [[5.0, 0.72, -0.23], [-0.02, 5.21, -0.72], [-0.02, -0.56, 5.82]]}, {"site": "V1", "mean": 4.43, "tensor": [[4.37, 0.56, -0.02], [0.03, 4.12, -0.17], [0.03, -0.32, 4.81]]}, {"site": "V2", "mean": 5.37, "tensor": [[6.06, 0.53, 0.5], [1.24, 4.89, 0.84], [0.46, 0.33, 5.15]]}, {"site": "V3", "mean": 5.44, "tensor": [[6.02, 0.7, 0.08], [1.51, 4.87, 0.4], [0.04, 0.6, 5.42]]}, {"site": "O1", "mean": -2.55, "tensor": [[-3.86, -0.05, 0.05], [-0.05, -2.0, 0.01], [-0.06, 0.02, -1.77]]}, {"site": "O2", "mean": -2.7, "tensor": [[-4.95, -0.65, -0.15], [-0.96, -2.09, -0.2], [-0.36, -0.1, -1.07]]}, {"site": "O3", "mean": -2.71, "tensor": [[-4.79, -0.74, -0.01], [-1.08, -2.38, -0.16], [-0.06, -0.15, -0.96]]}, {"site": "O4", "mean": -2.76, "tensor": [[-4.12, -0.06, 0.09], [0.06, -2.42, -0.03], [0.01, -0.07, -1.75]]}, {"site": "O5", "mean": -2.07, "tensor": [[-0.86, -0.05, -0.06], [-0.02, -0.72, -0.15], [0.15, -0.15, -4.63]]}, {"site": "O6", "mean": -2.52, "tensor": [[-0.91, -0.39, -0.32], [-0.37, -3.9, -0.32], [-0.29, -0.11, -2.75]]}, {"site": "O7", "mean": -2.79, "tensor": [[-1.01, -0.49, -0.08], [-0.33, -4.76, 0.37], [-0.17, 0.57, -2.6]]}, {"site": "O8", "mean": -2.48, "tensor": [[-0.96, -0.07, 0.15], [-0.03, -0.82, 0.12], [0.27, -0.07, -5.67]]}]}, "structure": {"cell": {"a": 3.714, "b": 6.357, "c": 6.435, "alpha": 106.58, "beta": 90.34, "gamma": 106.38}, "sites": [["Ti", "1a", 0, 0, 0], ["V", "1a", 0.6229, 0.2362, 0.4536], ["V", "1a", 0.6591, 0.4167, 0.0373], ["V", "1a", 0.9659, 0.826, 0.4168], ["O", "1a", 0.0811, 0.1506, 0.379], ["O", "1a", 0.177, 0.3559, 0.0197], ["O", "1a", 0.459, 0.8956, 0.4206], ["O", "1a", 0.5468, 0.0936, 0.0658], ["O", "1a", 0.6798, 0.35, 0.7205], ["O", "1a", 0.7619, 0.5063, 0.3513], ["O", "1a", 0.8705, 0.7329, 0.0925], ["O", "1a", 0.9458, 0.8861, 0.72]], "relaxed_in": "r²SCAN+U (U = 1.4 eV on Ti and 1 eV on V)", "starting_structure": "a calculated one from the Materials Project"}, "ground_state": {"method": "r²SCAN+U", "program": "dft", "energy_above_hull_meV_per_atom": 22, "magnetic_order": "ferromagnetic", "kind_of_order_is_decided_in_this_method": false}, "notes_on_the_results": {"notes": ["Where the gap without exact exchange is narrow or closed, as it is here, HSE06's electronic permittivity can be far off.", "The remaining notes are on the crystal's structure and ground state.", "The crystal's relaxation began in space group Cm with 12 atoms in the primitive cell, and didn't keep that symmetry.", "The magnetic order is undecided, since the lowest states are too close to rank with confidence.", "The gap depends on the order: in r²SCAN+U and on the same k-points, another state, with opposed spins and no net moment, has a gap that is 0.24 eV wider."]}, "run_times": {"this_property": ["HSE06 single point (12 atoms, 72 k-points, spin-polarised): 5.2 min on 16 vCPUs (Intel Xeon).", "HSE06 DFPT permittivity and Born charges with their ground state (12 atoms, 72 k-points, further k-points of its own for the field's response, spin-polarised): 7.9 min on 32 vCPUs (Intel Xeon).", "Together these used 5.6 vCPU-hours."]}}